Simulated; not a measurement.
{"formula": "Ba3GaS4Br", "space_group": "Pnma", "property": "surface energy and band edges", "of": {"face": "(1 0 0)", "termination": "Br, with S at 0.24 Å beneath it as cut"}, "method": {"name": "r²SCAN+rVV10 on a slab, with HSE06 for the band edges that are marked so", "program": "dft", "known_error": "In our tests on ten faces, ionisation energies were on average 0.4 eV off in HSE06 and 0.8 in r²SCAN, and up to 1.1 and 1.7 too low (MgO), and seven faces' affinities 0.3 and 0.4 eV off on average, and up to 0.9 and 1.2; the surface energy is untested."}, "notes": ["The band edges are the crystal's own, and leave out the face's states in the gap.", "The cut breaks 9.8 Ba–S (3.38 to 3.57 Å), 7.4 Ba–Br (3.36 to 3.65 Å) and 2.5 Ga–S (2.27 Å) bonds per nm², for the two new faces together.", "The slab is bare and stoichiometric. A learned potential (PET-OMat) chose its cut and starting positions, from which r²SCAN+rVV10 relaxed it, with its middle held. A reconstruction may have been missed.", "The remaining notes are on the crystal's structure and ground state.", "The gap in r²SCAN+rVV10 is typically 20 to 30% too narrow, by our tests."], "caution": "Some of these results are doubtful; see the notes after them.", "values": {"surface_energy_J_per_m2": 0.75, "ionisation_energy_eV": 6.06, "electron_affinity_eV": 2.59, "ionisation_energy_hse06_eV": 6.42, "electron_affinity_hse06_eV": 2.35, "gap_at_face_eV": 2.55, "filled_surface_states_above_valence_top_eV": 0.66, "empty_surface_states_below_conduction_bottom_eV": 0.27, "tensile_surface_stress_averaged_over_directions_N_per_m": -0.3, "outer_atoms_move_out_from_slab_middle_A": {"Br": 0.03}}, "structure": {"cell": {"a": 12.38, "b": 9.638, "c": 8.455}, "sites": [["Ba", "4c", 0.0244, 0.25, 0.0845], ["Ba", "8d", 0.164, 0.0198, 0.5864], ["Ga", "4c", 0.3936, 0.25, 0.8093], ["S", "4c", 0.2136, 0.25, 0.8593], ["S", "4c", 0.4925, 0.25, 0.0355], ["S", "8d", 0.0724, 0.549, 0.1869], ["Br", "4c", 0.267, 0.25, 0.3293]], "relaxed_in": "r²SCAN+rVV10", "starting_structure": "a measured one from the Crystallography Open Database", "slab": {"atoms": 72, "thickness_A": 24.8, "surface_cell": {"a": 8.45, "b": 9.64, "gamma": 90.0}}}, "ground_state": {"method": "r²SCAN+rVV10", "program": "dft", "energy_above_hull_meV_per_atom": 0, "magnetic_order": "none"}, "notes_on_the_results": {"notes": ["Another cut of this face, which the learned potential puts about as low or lower, wasn't calculated to the end or failed a check."]}, "run_times": {"this_property": ["The learned potential PET-OMat, first guess at the structure, which DFT may not use (36 atoms): 8 s on 4 vCPUs (AMD EPYC).", "The learned potential PET-OMat, screening and relaxations of candidate slabs, 4 runs: from 76 s (at most 128 atoms, 1 face) to 8.5 min (at most 128 atoms, 12 faces) on 16 vCPUs (AMD EPYC), summing to 15 min.", "r²SCAN+rVV10 relaxation in a fixed cell, 6 runs (4 k-points, cell with vacuum): from 38 s (72 atoms, 4 steps) to 3.5 min (72 atoms, 5 steps) on 16 vCPUs, summing to 8.0 min.", "r²SCAN+rVV10 single point, 14 runs: from 9 s (36 atoms, 18 k-points) to 2.5 min (72 atoms, 42 k-points, cell with vacuum) on 16 vCPUs, summing to 10 min.", "r²SCAN+rVV10 single point (36 atoms, 4 k-points, cell with vacuum): 54 s on 4 vCPUs (Intel Xeon).", "r²SCAN+rVV10 single point with band energies, 3 runs (cell with vacuum): from 88 s (72 atoms, 9 k-points, bands at 14 k-points) to 3.6 min (108 atoms, 4 k-points, bands at 12 k-points) on 16 vCPUs, summing to 8.1 min.", "r²SCAN+rVV10 single point with band energies (36 atoms, 8 k-points, bands at 1 k-point): 30 s on 4 vCPUs (Intel Xeon).", "HSE06 single point with band energies (36 atoms, 4 k-points, bands at 1 k-point): 37 s on 32 vCPUs (Intel Xeon).", "HSE06 single point, 3 runs (cell with vacuum): from 49 s (72 atoms, 1 k-point) to 1.7 min (72 atoms, 2 k-points) on 16 vCPUs (AMD EPYC), summing to 3.4 min.", "Together these used 12 vCPU-hours.", "These runs were for 4 cuts of its faces together."]}}